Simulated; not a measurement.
{"formula": "Mg2GeSe4", "space_group": "Pnma", "property": "effective masses", "method": {"name": "r²SCAN without spin–orbit coupling or phonons, as the bare bands' conductivity masses, averaged over each edge's carriers at 300 K", "program": "The DFT code and BoltzTraP2 26.3.1", "known_error": "In our tests against HSE06 with spin–orbit coupling, r²SCAN's mean masses were 8% off for the electrons of 12 semiconductors and 13% off for the holes of nine, which were mostly too light."}, "notes": ["A carrier's mass is the harmonic mean over directions.", "The distance to the next band is the least at one k-point, among the states within 0.1 eV of the edge.", "Coordinates of k are in the reciprocal axes of the conventional cell.", "The remaining notes are on the crystal's structure and ground state.", "The gap in r²SCAN is typically 20 to 30% too narrow, by our tests."], "caution": "The crystal's structure or ground state is in some doubt; see the notes after the results.", "values": {"electron_mass_mₑ": 0.5, "electron_masses_by_direction_mₑ": {"along c": 0.4, "along b": 0.48, "along a": 0.7}, "electron_density_of_states_mass_mₑ": 0.77, "effective_density_of_conduction_states_at_300_K_per_cm3": 1.7e+19, "conduction_bottom_at": "near k = (0, 0, 0.33)", "distance_to_the_next_conduction_band_eV": 0.22, "hole_mass_mₑ": 1.3, "hole_masses_by_direction_mₑ": {"along b": 0.82, "along a": 1.6, "along c": 2.1}, "hole_density_of_states_mass_mₑ": 1.5, "effective_density_of_valence_states_at_300_K_per_cm3": 4.5e+19, "valence_top_at": "Γ", "distance_to_the_next_valence_band_eV": 0.0}, "structure": {"cell": {"a": 13.503, "b": 7.856, "c": 6.341}, "sites": [["Mg", "4a", 0, 0, 0], ["Mg", "4c", 0.2312, 0.25, 0.4968], ["Ge", "4c", 0.4116, 0.25, 0.9108], ["Se", "4c", 0.0709, 0.25, 0.748], ["Se", "4c", 0.4073, 0.25, 0.2787], ["Se", "8d", 0.168, 0.5157, 0.2458]], "relaxed_in": "r²SCAN", "starting_structure": "a calculated one from the Materials Project"}, "ground_state": {"method": "r²SCAN", "program": "dft", "energy_above_hull_meV_per_atom": 0, "magnetic_order": "none"}, "notes_on_the_results": {"notes": ["The remaining notes are on the crystal's structure and ground state.", "Learned potentials relaxed some other structures of this formula and put them higher, and DFT didn't calculate them, so one may still be lower."]}, "run_times": {"this_property": ["r²SCAN single point with band energies, 6 runs (28 atoms, 18 k-points): from 16 s (bands at 24 k-points) to 1.9 min (bands at 320 k-points) on 16 vCPUs (AMD EPYC), summing to 6.7 min.", "BoltzTraP2, band interpolation and Boltzmann transport (28 atoms, 10 bands, 598 irreducible k-points): 9 s on 4 vCPUs (AMD EPYC).", "Together these used 1.8 vCPU-hours."]}}